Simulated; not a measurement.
{"formula": "Ca5Se4S", "space_group": "Immm", "property": "surface energy and band edges", "of": {"face": "(1 0 5)", "termination": "Ca5Se4S, with Ca5Se4S at 2.93 Å beneath it as cut"}, "method": {"name": "r²SCAN+rVV10 on a slab, with HSE06 for the band edges that are marked so", "program": "dft", "known_error": "In our tests on ten faces, ionisation energies were on average 0.4 eV off in HSE06 and 0.8 in r²SCAN, and up to 1.1 and 1.7 too low (MgO), and seven faces' affinities 0.3 and 0.4 eV off on average, and up to 0.9 and 1.2; the surface energy is untested."}, "notes": ["The cut breaks 9.3 Ca–Se (2.92 to 2.97 Å) and 2.3 Ca–S (2.87 Å) bonds per nm², for the two new faces together.", "The slab is bare and stoichiometric. A learned potential (PET-OMat) chose its cut and starting positions, from which r²SCAN+rVV10 relaxed it, with its middle held. A reconstruction may have been missed.", "The remaining notes are on the crystal's structure and ground state.", "The gap in r²SCAN+rVV10 is typically 20 to 30% too narrow, by our tests."], "structure": {"cell": {"a": 4.141, "b": 5.866, "c": 20.731}, "sites": [["Ca", "2a", 0, 0, 0], ["Ca", "4i", 0, 0, 0.2008], ["Ca", "4i", 0, 0, 0.4041], ["Se", "4j", 0.5, 0, 0.0995], ["Se", "4j", 0.5, 0, 0.3017], ["S", "2d", 0.5, 0, 0.5]], "relaxed_in": "r²SCAN+rVV10", "starting_structure": "a calculated one from the Alexandria database", "slab": {"atoms": 60, "thickness_A": 17.6, "surface_cell": {"a": 5.87, "b": 14.94, "gamma": 101.3}}}, "values": {"surface_energy_J_per_m2": 0.57, "ionisation_energy_eV": 4.94, "electron_affinity_eV": 2.48, "ionisation_energy_hse06_eV": 5.19, "electron_affinity_hse06_eV": 2.2, "gap_at_face_eV": 2.46, "tensile_surface_stress_averaged_over_directions_N_per_m": 1.0, "outer_atoms_move_out_from_slab_middle_A": {"Ca": -0.08, "Se": 0.07, "S": -0.05}}, "ground_state": {"method": "r²SCAN+rVV10", "program": "dft", "energy_above_hull_meV_per_atom": 6, "magnetic_order": "none"}, "run_times": {"this_property": ["The learned potential PET-OMat, first guess at the structure, which DFT may not use (10 atoms): 12 s on 4 vCPUs (AMD EPYC).", "The learned potential PET-OMat, screening and relaxations of candidate slabs, 3 runs (at most 128 atoms): from 27 s (1 face) to 3.0 min (14 faces) on 16 vCPUs (AMD EPYC), summing to 3.9 min.", "r²SCAN+rVV10 relaxation in a fixed cell, 10 runs (cell with vacuum): from 24 s (40 atoms, 4 k-points, 4 steps) to 1.9 min (60 atoms, 6 k-points, 5 steps) on 16 vCPUs, summing to 8.6 min.", "r²SCAN+rVV10 single point, 16 runs: from 11 s (40 atoms, 6 k-points, cell with vacuum) to 1.7 min (60 atoms, 8 k-points, cell with vacuum) on 16 vCPUs, summing to 11 min.", "r²SCAN+rVV10 single point, 4 runs: from 13 s (10 atoms, 45 k-points) to 47 s (40 atoms, 3 k-points, cell with vacuum) on 4 vCPUs (Intel Xeon), summing to 2.4 min.", "r²SCAN+rVV10 single point with band energies, 5 runs (60 atoms, cell with vacuum): from 82 s (5 k-points, bands at 15 k-points) to 5.1 min (12 k-points, bands at 22 k-points) on 16 vCPUs (Intel Xeon), summing to 16 min.", "r²SCAN+rVV10 single point with band energies, 2 runs (10 atoms, bands at 1 k-point): 9 s (25 k-points) and 12 s (48 k-points) on 4 vCPUs (Intel Xeon).", "HSE06 single point with band energies (10 atoms, 48 k-points, bands at 1 k-point): 33 s on 16 vCPUs (AMD EPYC).", "HSE06 single point, 5 runs (40 atoms, cell with vacuum): from 30 s (3 k-points) to 2.9 min (6 k-points) on 16 vCPUs, summing to 10 min.", "Together these used 14 vCPU-hours.", "These runs were for 5 cuts of its faces together."]}}